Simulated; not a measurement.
{"formula": "NaTl2V3F12", "space_group": "R-3m", "property": "magnetic ground state among collinear orders", "method": {"name": "r²SCAN+U (U = 1 eV on V)", "program": "dft", "known_error": "On oxides and halides with a U in our tests, it told rightly whether a magnet has a net moment or is an antiferromagnet in 158 of 184, missed measured ordered moments by 0.3 μB on average, and gave an order to 10 of 11 that really have none. Its competing phases and elements may have used any of our builds. Put on one zero, their energies agreed within 0.13 meV per atom in nine of ten, but about one magnetic run in fifty ended in another state."}, "notes": ["The moments are spins alone, and a site's is that within a sphere whose radius is about 0.4 of its atom's shortest bond.", "The values with spin–orbit coupling rest on a further run, with no atom moved and the spins started along c. All the others leave it out.", "In our tests on five chlorides and bromides, the gap in r²SCAN with a U was up to 1.5 eV too narrow. We have tested no fluoride, whose gap may be several eV too narrow."], "caution": "Some of these results are doubtful; see the notes after them.", "values": {"magnetic_order": "ferromagnetic", "kind_of_order_is_decided_in_this_method": false, "net_moment_μB_per_formula_unit": 6.0, "magnetisation_T": 0.25, "site_moments_μB": {"V": 1.52}, "with_spin_orbit": {"sizes_of_spin_moments_μB": {"V": 1.52}, "net_spin_moment_μB_per_formula_unit": 6.0}, "without_it_on_the_same_k_points": {"sizes_of_spin_moments_μB": {"V": 1.52}, "net_spin_moment_μB_per_formula_unit": 6.0}, "list_of_orders": [{"order": "parallel spins", "energy_meV_per_magnetic_atom": 0}, {"order": "spins opposed in none of the V–V pairs at 3.74 Å and all at 6.17 Å", "energy_meV_per_magnetic_atom": 0.0}, {"order": "spins opposed in 1/3 of the V–V pairs at 3.74 Å and 2/3 at 6.17 Å", "energy_meV_per_magnetic_atom": 2.7}, {"order": "spins opposed in 1/3 of the V–V pairs at 3.74 Å and 1/3 at 6.17 Å", "energy_meV_per_magnetic_atom": 2.7}]}, "structure": {"cell": {"a": 7.484, "c": 17.331}, "sites": [["Na", "3a", 0, 0, 0], ["Tl", "6c", 0, 0, 0.3694], ["V", "9d", 0.5, 0, 0.5], ["F", "18h", 0.1268, 0.8732, 0.1647], ["F", "18h", 0.1684, 0.8316, 0.9426]], "relaxed_in": "r²SCAN+U (U = 1 eV on V)", "starting_structure": "a calculated one from the Alexandria database"}, "ground_state": {"method": "r²SCAN+U", "program": "dft", "energy_above_hull_meV_per_atom": 15}, "notes_on_the_results": {"notes": ["By their coarse meshes of k-points, the list's energies can be several meV off.", "The magnetic order is undecided, since the lowest states are too close to rank with confidence. One of them has opposed spins and no net moment, and the values are for another. The pairs that F bridges at over 140° are V–F–V at 3.74 Å (146°).", "This is the lowest state found from nine collinear starts. The list's distances and energies, per V, are from rougher runs with fewer k-points, on the structure relaxed from parallel spins. With the full k-points, and relaxed only where that promised a gain, the best other state lies within 0.1 meV per V of it. In the rougher runs, an opposed order at +2.7 meV per V has a gap in r²SCAN+U that is 0.21 eV wider than parallel spins'. The list leaves out further states, from +5.2 up.", "The electrons with a U may settle in several states, and this is the lowest that a search found in this cell."]}}